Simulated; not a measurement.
{"formula": "Cs3PO3S", "space_group": "P2_1/m", "property": "refractive index and optical absorption", "method": {"name": "r²SCAN by independent particles, moved to HSE06's gap, without excitons, local fields, phonons or spin–orbit coupling", "program": "dft", "known_error": "In our tests on 54 crystals with direct gaps over 1.2 eV, it missed the refractive index measured below the gap by 3% on average, while Abbe numbers were about a quarter too high, and absorption near the edge was often only half the measured."}, "notes": ["The remaining notes are on the crystal's structure and ground state.", "The gap in r²SCAN is typically 20 to 30% too narrow, by our tests."], "values": {"refractive_index_at_long_wavelengths": 1.75, "electronic_permittivity": 3.07, "refractive_index_at_589_nm": 1.78, "refractive_index_at_589_nm_by_polarisation": {"along b": 1.76, "at 46° from c": 1.76, "at 38° from a": 1.82}, "birefringence_at_long_wavelengths": 0.056, "birefringence_at_589_nm": 0.062, "abbe_number": 37, "onset_of_direct_absorption_at_1_per_μm_eV": 5.28, "onset_above_band_gap_eV": 0.25, "onset_of_direct_absorption_at_10_per_μm_eV": 5.57, "direct_absorption_at_589_nm_per_μm": 0, "efficiency_of_an_ideal_solar_cell_0.5_μm_thick_by_direct_absorption_percent": 0.0}, "structure": {"cell": {"a": 6.788, "b": 6.281, "c": 9.423, "beta": 98.58}, "sites": [["Cs", "2e", 0.1808, 0.25, 0.027], ["Cs", "2e", 0.2465, 0.25, 0.5065], ["Cs", "2e", 0.712, 0.25, 0.241], ["P", "2e", 0.8213, 0.25, 0.7081], ["O", "2e", 0.7163, 0.25, 0.5522], ["O", "4f", 0.0515, 0.5485, 0.2578], ["S", "2e", 0.6015, 0.25, 0.8449]], "relaxed_in": "r²SCAN", "starting_structure": "a guess, made by putting other elements into another crystal's structure, and relaxing or resizing it with learned potentials"}, "ground_state": {"method": "r²SCAN", "program": "dft", "energy_above_hull_meV_per_atom": 0, "magnetic_order": "none"}, "notes_on_the_results": {"notes": ["Every transition is moved up by 0.58 eV, which makes the least direct gap 5.03 eV, as in HSE06. That is also its band gap.", "The transition across r²SCAN's least direct gap, at Γ, is weak: its Kane energy 2|p|²/m is 0.54 eV, as a mean over polarisations. The first transition at that point whose mean Kane energy is 1 eV or more lies 1.18 eV higher.", "Some polarisation reaches 1 per μm at 5.15 eV, and at 5.33 eV all of them do, a spread of 0.18 eV. The first polarisation lies along b and the last at 6° from c, 90° apart.", "Up to 12 eV, the mean ε₂, smoothed by 0.1 eV, has peaks of 3.0 at 6.7 eV, 3.3 at 7.5 eV and 3.0 at 8.4 eV.", "The onsets share the error of HSE06's gap. In our tests on crystals other than halides to which it gave 4 to 6 eV, HSE06 missed 14 measured band gaps by 0.4 eV on average, nearly always too narrow, and 28 edges of absorption by as much, either way."]}, "run_times": {"this_property": ["HSE06 single point with band energies (16 atoms, 18 k-points, bands at 9 k-points): 17 s on 16 vCPUs (AMD EPYC).", "r²SCAN single point with independent-particle optics (16 atoms, 48 k-points, 129 bands, k·p interpolation between the k-points): 61 s on 4 vCPUs (AMD EPYC).", "r²SCAN single point with independent-particle optics (16 atoms, 48 k-points, 1 k-point for the optics, 37 empty bands): 21 s on 4 vCPUs (AMD EPYC).", "Together these used 10 vCPU-minutes."]}}